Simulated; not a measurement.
{"material": "Fe₂P on ZnO(000-1)", "family": "contacts to zinc oxide and gallium oxide", "design": {"semiconductor": "ZnO", "face": "(000-1)", "contact": "Fe2P"}, "name": "Fe₂P on ZnO(000-1)", "semiconductor": "ZnO", "semiconductor_face": "(000-1)", "contact": "Fe2P", "contact_structure": "relaxed from COD 9012615", "contact_space_group": "P-62m", "spin": "collinear, started from parallel moments", "terminating_element": null, "segregated_element": null, "method": "Periodic cells of alternating semiconductor and contact, each with two interfaces and its own orientation of the contact, which takes the strain. The learned potential PET-MAD chose each cell's endings and arrangement. Our DFT code then relaxed all but the semiconductor's middle in r²SCAN (PAW, 480 eV). That build's own runs of the bulk crystals set its energies and levels against tables of the crystals' lattices, energies of formation and HSE06 band edges. Those tables and the comparison with measurements were made beforehand, with older builds of our DFT code. A barrier joins r²SCAN's Fermi level to the bulk's HSE06 band edges through the electrostatic potential in that middle, with spin–orbit coupling in the valence edge. It is the named face's, and the interface energy is the mean of that face's and the opposite one's. The interface energy is against the bulk semiconductor and the strained contact, whose strain energy is r²SCAN's, at the chemical potentials given, which are in the middle of any range that is left free, and against the pure element for any added atoms. What any stress in that crystal adds to their difference is taken out. The comparison with measurements doesn't test that strain energy. The interface energy with no reservoir has each cell at the potentials that favour it least, of those that the two crystals allow. A relaxation has settled once its forces are under 0.12 eV/Å and the next step promises under 0.03 eV, or once they are under 0.35 eV/Å and two steps have gained under 0.03 eV.", "check_against_measurements": {"summary": "This method failed its comparison with measurements on such contacts. Against published electron barriers of 28 contacts on ZnO and β-Ga₂O₃, it was 0.57 eV off (root mean square), and 0.28 eV too low on average. The difference between two contacts was 0.75 eV off, which is worse than the 0.25 eV of predicting none, as it makes barriers vary with the metal far more than measured ones do. Compounds and interface energies are unchecked. That comparison came before the search was made to favour stoichiometric faces, and a rerun of most of its cases was still worse than predicting none. The calculated gaps of ZnO and β-Ga₂O₃ are only 2.50 and 4.19 eV, against a measured 3.35 (as quoted in Allen's thesis, University of Canterbury, 2008) and 4.88 (as quoted by Mock et al., Physical Review B 96, 245205, 2017), so hole barriers are probably too low. So these values are this method's, and aren't known to be a real contact's.", "properties": {}}, "notes": ["with one cell, the barrier is that of the arrangement found, and another search could give a different one", "on this polar face the barrier is rough, as the potential's slope in the semiconductor's middle is followed in a straight line to the face", "every interface is clean and at 0 K; the search lets the outer 3 to 4 Å of each crystal mix, which for a reactive metal can take up most or all of the contact, as that may be only 11 Å thick", "the search is short and can miss the lowest arrangement, and the barriers have no image lowering or band bending", "the k-mesh is shifted to leave out the zone's centre, so states at a band's very edge aren't sampled; a negative barrier means that the Fermi level lies in the band, and its size is rough", "VASP supplied the band edges' small steps from the k-mesh to the true extrema, and the spin–orbit shift", "in choosing the cells, any more or less O than a stoichiometric face has was priced at whichever end of the semiconductor's range of chemical potentials favours it least", "the search could add or remove outer atoms, so the element that meets the contact needn't be the one that usually ends this face"], "electron_barrier_eV": null, "hole_barrier_eV": null, "hse06_band_gap_eV": 2.5, "interface_energy_J_per_m2": 1.4, "interface_energy_with_no_reservoir_J_per_m2": 1.8, "values_are": "means over the cells", "cells_without_a_result": 0, "barrier_standard_error_eV": null, "barrier_standard_error_is": null, "chemical_potentials_against_the_elements_eV": {"Zn": -1.64, "O": -1.64, "Fe": -0.23, "P": -0.46}, "cells": [{"contact_face": "(10-10)", "contact_strains_percent": [-3.0, -4.8], "area_angstrom2": 36.3, "formula": "Fe24O36P16Zn36", "electron_barrier_eV": null, "hole_barrier_eV": null, "interface_energy_J_per_m2": 1.4, "rough_electron_barrier_at_the_opposite_face_eV": null, "k_mesh": [6, 6, 1], "largest_force_eV_per_angstrom": 0.088, "relaxation_settled": true, "thickest_mixed_layer_angstrom": 0.0, "contact_atoms": 40, "contact_atoms_over_3.6_angstrom_from_the_semiconductors": 30, "structure_from_the_learned_potential": {"lattice_angstrom": [[6.478, -0.0, 0.0], [3.239, 5.61, 0.0], [2.257, -0.59, 36.829]], "species": ["Fe", "Fe", "P", "P", "Fe", "Fe", "P", "P", "Zn", "Zn", "Zn", "Zn", "O", "O", "O", "O", "Zn", "Zn", "Zn", "Zn", "O", "O", "O", "O", "Zn", "Zn", "Zn", "Zn", "O", "O", "O", "O", "Zn", "Zn", "Zn", "Zn", "O", "O", "O", "O", "Zn", "Zn", "Zn", "Zn", "O", "O", "O", "O", "Zn", "Zn", "Zn", "Zn", "O", "O", "O", "O", "Zn", "Zn", "Zn", "Zn", "O", "O", "O", "O", "Zn", "Zn", "Zn", "Zn", "O", "O", "O", "O", "Zn", "Zn", "Zn", "Zn", "O", "O", "O", "O", "P", "P", "Fe", "Fe", "P", "P", "Fe", "Fe", "Fe", "Fe", "P", "P", "Fe", "Fe", "Fe", "Fe", "P", "P", "Fe", "Fe", "Fe", "Fe", "P", "P", "Fe", "Fe", "Fe", "Fe", "P", "P", "Fe", "Fe"], "cartesian_positions_angstrom": [[7.283, 2.348, -14.88], [5.664, 5.152, -14.88], [3.854, 4.108, -14.51], [5.474, 1.303, -14.51], [3.408, 1.98, -14.414], [8.265, 4.785, -14.415], [3.471, 0.147, -13.117], [1.852, 2.952, -13.117], [6.459, 5.608, -10.849], [8.078, 2.804, -10.849], [9.721, 5.621, -10.521], [4.862, 2.816, -10.521], [1.627, 0.95, -10.115], [6.485, 3.754, -10.114], [4.852, 0.94, -10.108], [3.232, 3.745, -10.108], [1.637, 0.951, -8.106], [6.496, 3.756, -8.106], [4.846, 0.934, -8.071], [3.227, 3.739, -8.071], [4.865, 2.815, -7.539], [0.007, 0.01, -7.54], [8.095, 2.81, -7.51], [6.476, 5.615, -7.51], [0.003, 0.004, -5.52], [1.618, 2.806, -5.502], [3.237, 0.002, -5.502], [4.861, 2.809, -5.519], [4.862, 0.941, -4.932], [6.475, 3.742, -4.925], [1.617, 0.937, -4.925], [3.243, 3.745, -4.932], [4.858, 0.935, -2.929], [6.478, 3.74, -2.929], [1.619, 0.935, -2.929], [3.239, 3.74, -2.929], [0.0, 0.0, -2.296], [1.619, 2.805, -2.296], [3.239, -0.0, -2.296], [4.858, 2.805, -2.296], [0.0, 0.0, -0.316], [1.619, 2.805, -0.316], [3.239, -0.0, -0.316], [4.858, 2.805, -0.316], [4.858, 0.935, 0.316], [6.478, 3.74, 0.316], [1.619, 0.935, 0.316], [3.239, 3.74, 0.316], [4.858, 0.935, 2.296], [6.478, 3.74, 2.296], [1.619, 0.935, 2.296], [3.239, 3.74, 2.296], [0.0, 0.0, 2.929], [1.619, 2.805, 2.929], [3.239, -0.0, 2.929], [4.858, 2.805, 2.929], [-0.007, -0.007, 4.9], [1.623, 2.803, 4.896], [3.242, -0.002, 4.896], [4.851, 2.798, 4.9], [4.855, 0.93, 5.553], [6.478, 3.737, 5.533], [1.62, 0.932, 5.533], [3.236, 3.735, 5.553], [6.465, 3.725, 7.488], [1.606, 0.92, 7.488], [4.869, 0.935, 7.525], [3.25, 3.74, 7.525], [0.012, 0.001, 8.15], [4.87, 2.806, 8.15], [8.078, 2.787, 8.164], [6.459, 5.592, 8.164], [1.735, 2.855, 10.089], [3.354, 0.05, 10.089], [4.772, 2.747, 10.144], [9.63, 5.551, 10.144], [3.273, 3.752, 10.667], [4.892, 0.947, 10.667], [1.642, 0.93, 10.878], [6.5, 3.735, 10.878], [1.767, 1.006, 12.523], [6.625, 3.811, 12.523], [3.221, -0.025, 13.734], [1.601, 2.78, 13.734], [8.552, 4.923, 13.857], [3.694, 2.118, 13.857], [5.499, 3.159, 14.196], [0.641, 0.354, 14.196], [2.493, 1.426, 15.661], [7.351, 4.23, 15.661], [5.254, 4.888, 15.525], [6.873, 2.083, 15.525], [3.302, 3.761, 15.488], [4.921, 0.956, 15.489], [5.439, 3.126, 16.824], [0.581, 0.321, 16.824], [3.64, 2.088, 17.296], [8.498, 4.893, 17.296], [6.204, 5.44, 17.592], [7.823, 2.635, 17.592], [3.784, 4.042, 18.567], [5.404, 1.238, 18.567], [6.067, 3.491, 18.866], [1.209, 0.686, 18.866], [7.867, 4.53, 19.334], [3.009, 1.725, 19.334], [4.919, 2.828, 20.504], [0.061, 0.024, 20.504], [4.442, 0.684, 20.635], [2.823, 3.489, 20.635], [5.728, 5.164, 20.667], [7.348, 2.36, 20.666]]}, "structure_relaxed_in_r2scan": {"lattice_angstrom": [[6.478, 0.0, 0.0], [3.239, 5.61, 0.0], [2.039, -0.691, 37.267]], "species": ["Fe", "Fe", "P", "P", "Fe", "Fe", "P", "P", "Zn", "Zn", "Zn", "Zn", "O", "O", "O", "O", "Zn", "Zn", "Zn", "Zn", "O", "O", "O", "O", "Zn", "Zn", "Zn", "Zn", "O", "O", "O", "O", "Zn", "Zn", "Zn", "Zn", "O", "O", "O", "O", "Zn", "Zn", "Zn", "Zn", "O", "O", "O", "O", "Zn", "Zn", "Zn", "Zn", "O", "O", "O", "O", "Zn", "Zn", "Zn", "Zn", "O", "O", "O", "O", "Zn", "Zn", "Zn", "Zn", "O", "O", "O", "O", "Zn", "Zn", "Zn", "Zn", "O", "O", "O", "O", "P", "P", "Fe", "Fe", "P", "P", "Fe", "Fe", "Fe", "Fe", "P", "P", "Fe", "Fe", "Fe", "Fe", "P", "P", "Fe", "Fe", "Fe", "Fe", "P", "P", "Fe", "Fe", "Fe", "Fe", "P", "P", "Fe", "Fe"], "cartesian_positions_angstrom": [[7.424, 2.417, -14.955], [5.806, 5.219, -14.955], [3.983, 4.168, -14.386], [5.602, 1.364, -14.386], [3.557, 2.052, -14.366], [8.416, 4.858, -14.366], [3.607, 0.211, -13.133], [1.988, 3.017, -13.133], [6.454, 5.595, -10.892], [8.073, 2.791, -10.892], [9.704, 5.602, -10.539], [4.846, 2.797, -10.539], [1.616, 0.932, -10.146], [6.473, 3.737, -10.146], [4.842, 0.925, -10.112], [3.223, 3.73, -10.112], [1.634, 0.943, -8.148], [6.492, 3.748, -8.147], [4.84, 0.924, -8.093], [3.221, 3.729, -8.093], [4.864, 2.808, -7.533], [0.006, 0.003, -7.533], [8.087, 2.799, -7.507], [6.468, 5.604, -7.507], [0.003, 0.002, -5.532], [1.616, 2.803, -5.518], [3.236, -0.002, -5.518], [4.861, 2.806, -5.532], [4.859, 0.935, -4.92], [6.476, 3.739, -4.912], [1.618, 0.934, -4.912], [3.24, 3.74, -4.92], [4.858, 0.935, -2.929], [6.478, 3.74, -2.929], [1.619, 0.935, -2.929], [3.239, 3.74, -2.929], [0.0, 0.0, -2.296], [1.619, 2.805, -2.296], [3.239, 0.0, -2.296], [4.858, 2.805, -2.296], [0.0, 0.0, -0.316], [1.619, 2.805, -0.316], [3.239, 0.0, -0.316], [4.858, 2.805, -0.316], [4.858, 0.935, 0.316], [6.478, 3.74, 0.316], [1.619, 0.935, 0.316], [3.239, 3.74, 0.316], [4.858, 0.935, 2.296], [6.478, 3.74, 2.296], [1.619, 0.935, 2.296], [3.239, 3.74, 2.296], [0.0, 0.0, 2.929], [1.619, 2.805, 2.929], [3.239, 0.0, 2.929], [4.858, 2.805, 2.929], [-0.005, -0.003, 4.912], [1.625, 2.809, 4.902], [3.245, 0.004, 4.902], [4.853, 2.802, 4.912], [4.856, 0.934, 5.544], [6.48, 3.742, 5.518], [1.622, 0.937, 5.518], [3.236, 3.739, 5.544], [6.467, 3.734, 7.487], [1.609, 0.929, 7.487], [4.861, 0.937, 7.534], [3.242, 3.742, 7.534], [0.011, 0.007, 8.116], [4.869, 2.812, 8.116], [8.074, 2.792, 8.159], [6.455, 5.597, 8.159], [1.707, 2.856, 10.108], [3.327, 0.051, 10.107], [4.776, 2.758, 10.126], [9.634, 5.563, 10.126], [3.266, 3.756, 10.611], [4.885, 0.951, 10.612], [1.622, 0.936, 10.864], [6.48, 3.742, 10.864], [1.716, 0.991, 12.52], [6.574, 3.797, 12.52], [3.165, -0.042, 13.686], [1.545, 2.762, 13.685], [8.47, 4.89, 13.72], [3.611, 2.086, 13.72], [5.429, 3.137, 14.218], [0.573, 0.329, 14.218], [2.464, 1.424, 15.701], [7.323, 4.228, 15.701], [5.276, 4.917, 15.517], [6.895, 2.111, 15.515], [3.234, 3.738, 15.577], [4.853, 0.933, 15.575], [5.42, 3.128, 16.958], [0.56, 0.326, 16.958], [3.593, 2.075, 17.424], [8.451, 4.88, 17.424], [6.2, 5.45, 17.757], [7.82, 2.645, 17.758], [3.784, 4.055, 18.805], [5.404, 1.251, 18.806], [6.031, 3.483, 19.149], [1.173, 0.677, 19.149], [7.852, 4.536, 19.6], [2.996, 1.728, 19.6], [4.906, 2.833, 20.872], [0.048, 0.029, 20.872], [4.491, 0.724, 21.031], [2.873, 3.529, 21.028], [5.683, 5.151, 21.03], [7.303, 2.347, 21.028]]}}], "notes_on_the_results": {"why_null": "Values of electron_barrier_eV, hole_barrier_eV, barrier_standard_error_eV, barrier_standard_error_is and rough_electron_barrier_at_the_opposite_face_eV that aren't known to be sound are left out.", "notes": ["the search could add or remove atoms at the chemical potentials given, as if from a reservoir, and the interface energy includes what that gained; had the two crystals been their only source, with pure elements left over, the same cells would give 1.80 J/m², or less if those elements reacted in turn", "the learned potential has no spin; in r²SCAN the moments were started parallel, and some may have turned over; no other start was tried, though another order may lie lower, and the real crystal may be antiferromagnetic or nonmagnetic"]}, "run_times": ["structure search with the learned potential PET-MAD, 2 runs (92 to 112 atoms): 513 to 943 s each on 16 vCPUs (AMD EPYC).", "r²SCAN relaxation in our DFT code (112 atoms): 4,981 s on 16 vCPUs (Intel Xeon).", "r²SCAN relaxation of a contact's cell in our DFT code (112 atoms): 206 s on 32 vCPUs (Intel Xeon).", "r²SCAN single point of a contact's cell in our DFT code (112 atoms): 431 s on 60 vCPUs (AMD EPYC).", "r²SCAN single point of the bulk semiconductor in our DFT code (4 atoms): 3 s on 16 vCPUs (AMD EPYC).", "r²SCAN single points of the bulk references in our DFT code, 6 runs (1 to 9 atoms): 3 to 237 s each on 8 vCPUs (AMD EPYC, Intel Xeon).", "r²SCAN relaxation of the bulk contact, strained and unstrained, in our DFT code (9 atoms): 1,047 s on 4 vCPUs (Intel Xeon)."]}